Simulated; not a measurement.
{"formula": "Rh4AgGa5", "space_group": "P4/mmm", "property": "Bader charges", "method": {"name": "r²SCAN, with Bader's analysis of the density", "program": "our DFT code", "known_error": "In our tests on over 100 crystals, our DFT code's and VASP's mean charges of an element differed by 0.01 e in the median, and by about 0.3 e at most, in perchlorates, where our DFT code's match a calculation with all the electrons."}, "notes": ["Sites are numbered by element in the order of the structure's list, and are given only where an element's atoms differ by 0.05 e or more.", "A Bader charge is not an oxidation state: in a salt it's usually smaller, and in an alloy it also counts how the atoms share the space.", "Our own script averages the atoms' charges, and gives any maximum of the density on a bond between two like atoms of a non-metal or metalloid to those atoms.", "Electrons between the atoms, as in an electride, count as an atom's unless the density has a maximum there."], "values": {"mean_charges_e": {"Rh": -0.66, "Ag": -0.21, "Ga": 0.57}, "charges_of_unlike_sites_e": {"Ga1": 0.68, "Ga2": 0.45, "Ga3": 0.65}, "mean_basin_volumes_Å3": {"Rh": 16.4, "Ag": 17.7, "Ga": 11.7}}, "structure": {"cell": {"a": 2.997, "c": 15.825}, "sites": [["Rh", "2g", 0, 0, 0.213], ["Rh", "2g", 0, 0, 0.405], ["Ag", "1a", 0, 0, 0], ["Ga", "1d", 0.5, 0.5, 0.5], ["Ga", "2h", 0.5, 0.5, 0.1181], ["Ga", "2h", 0.5, 0.5, 0.3087]], "relaxed_in": "r²SCAN", "starting_structure": "a calculated one from the Alexandria database"}, "ground_state": {"method": "r²SCAN", "program": "our DFT code", "energy_above_hull_meV_per_atom": 76, "magnetic_order": "none"}, "run_times": {"this_property": ["Our DFT code, r²SCAN single point with Bader charges (10 atoms, 676 k-points): 26 s on 4 vCPUs (AMD EPYC)."]}}